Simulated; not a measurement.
{"formula": "CeHg2", "space_group": "P6/mmm", "property": "a calculation that gave no result", "of": {"calculation": "magnetocrystalline anisotropy", "settings": {"functional": "r2SCAN", "self-consistent": false}}, "method": {"name": "magnetocrystalline anisotropy, for the crystal as relaxed in r²SCAN", "program": "dft"}, "notes": ["The remaining notes are on the crystal's structure and ground state.", "A real form can lie above another if it is made at high pressure or temperature. DFT can also misrank two forms, as r²SCAN puts rutile above anatase, and hcp Co above bcc.", "r²SCAN leaves the 4f electron of trivalent Ce at the Fermi level, which can make an insulator a metal. A partly filled 4f shell has several states in r²SCAN, and a calculation can end in one that is up to 0.1 eV per atom above the lowest.", "r²SCAN can give a metal moments that are too large, or that the real one lacks, and can choose the wrong order."], "caution": "The crystal's structure or ground state is in some doubt; see the notes after the results.", "structure": {"cell": {"a": 5.058, "c": 3.385}, "sites": [["Ce", "1a", 0, 0, 0], ["Hg", "2d", "1/3", "2/3", 0.5]], "relaxed_in": "r²SCAN", "starting_structure": "a measured one from the Crystallography Open Database"}, "ground_state": {"method": "r²SCAN", "program": "dft", "energy_above_hull_meV_per_atom": 8, "magnetic_order": "ferromagnetic", "kind_of_order_is_decided_in_this_method": false}, "notes_on_the_results": {"notes": ["The anisotropy is not settled, since the spins' response to spin–orbit coupling could not be solved.", "The remaining notes are on the crystal's structure and ground state.", "The crystal lies 8 meV per atom above another structure of this formula, one built by analogy with a form of ThHg₂, in space group P6_3/mmc.", "The magnetic order is undecided, since the lowest states are too close to rank with confidence."]}, "run_times": {"this_calculation": ["r²SCAN single point with force-theorem magnetic anisotropy, stopped by an error (3 atoms, 704 k-points, spin-polarised): 13 s on 16 vCPUs (AMD EPYC)."]}}